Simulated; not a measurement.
{"property": "adsorption energy", "adsorbate": "GeH4", "adsorbate_name": "germane", "adsorbate_formula": "H4Ge", "surface": "bare NiSi(010), in the setting Pnma, whose b is the shortest axis", "series": ["Adsorption of the hydrides of Ge, As, Se and Br on bare NiSi(010), in the setting Pnma, whose b is the shortest axis, changing the element", "Adsorption of the compounds MH4 on bare NiSi(010), in the setting Pnma, whose b is the shortest axis, changing the central atom M", "Adsorption of GeH4 on bare silicides and aluminides, changing the compound"], "definition": "The energy of the slab with one adsorbate, less those of the relaxed clean slab and the free adsorbate, so that a negative one means binding. It has no zero-point, thermal or spin–orbit term.", "method": "Plane-wave PAW DFT, with a dipole correction and Gaussian smearing of 0.2 eV, extrapolated to none. r²SCAN+rVV10 relaxed the slabs at a cutoff of 570 eV with a shifted 2×2 mesh, and their energies are single points with a shifted 3×3 mesh. rev-vdW-DF2, vdW-DF2 and RPBE each relaxed the lowest structure and its references again, with no search of its own (so a looser form may be lower in it) and with the slab scaled to its own lattice, at 510 eV (570 for vdW-DF2). The free adsorbate is in a box, at Γ with 0.01 eV of smearing. The DFT code's cutoffs are the middle of a smooth edge, and its single points have its search for lower electronic states. The slab's runs have no spin.", "slab": "The slab was cut from the bulk crystal, with 5 atomic layers. The lowest 2 are held at the bulk's places. Its cell has 40 Ni and 40 Si, and one adsorbate on one side, which is 0.89 per nm².", "search": "The learned potential PET-MAD with D3 and another learned potential proposed poses from 208 starts and 48 further moves. DFT took a few steps in 13 trials, and went on to relax 4. The search was for the whole molecule, and didn't look for its reactions, whose products may lie much lower. Starts were put in contact, so a barrier may lie between the gas and a structure here.", "known_errors": "This sort of face wasn't checked against measurements. On others r²SCAN+rVV10 mostly bound small adsorbates too strongly, with mean errors of 23% for atoms, radicals and CO on bare metals, 31% for other molecules there and 41% on bare conducting compounds. Against the RPA on its own structures, on Cu, Ru, Mo and TiN, r²SCAN+rVV10 bound molecules more strongly by 0.42 eV on average (44%, in 38 cases), and atoms and radicals by 0.45 eV (12%, in 17). rev-vdW-DF2 did so by 21% and 13%. In 70 random cases, two searches that were at least as thorough as this one differed by over 0.05 eV in five (by up to 1.2 eV, or about 50%), and in a sixth only one of them found a minimum with the molecule whole. So a lower structure is missed in a few per cent or more. In 25 cases, 1.3 to 2 times the area moved the energy by 0.02 eV on average (1%), and 0.19 at most. On ten metallic faces two more held layers moved CO's and O's energies by 0.06 eV on average (2%), and by 0.13 at most.", "notes": ["This five-layer slab takes a (1×2) distortion of up to 0.5 Å, which is calculated and not a measured one, and an adsorbate can change it.", "The energies here count from a higher, metastable form."], "doubts": ["Some of these results are doubtful; see the notes after them."], "adsorption_energy_eV": {"r²SCAN+rVV10": -0.83, "rev-vdW-DF2": -0.71, "vdW-DF2": 0.07, "RPBE": -0.11}, "agreement": "The functionals disagree on the sign, which is negative only in r²SCAN+rVV10, rev-vdW-DF2 and RPBE. They span 0.90 eV, or 108% of r²SCAN+rVV10's value.", "lower_product_from_another_start": {"about": "So in r²SCAN+rVV10 the whole adsorbate is at best metastable. The barrier to this wasn't calculated and may be high, and other products may lie lower.", "binding": "It is split into GeH3 (bonded to the surface's Ni and Si) and H (bonded to the surface's Si). Within the adsorbate 1 Ge–H bond opened.", "energy_from_the_same_zero_eV": {"r²SCAN+rVV10": -1.79, "rev-vdW-DF2": null, "vdW-DF2": -0.66, "RPBE": -0.87}, "why_null": {"rev-vdW-DF2": "In that functional the slab distorted far from the adsorbate, so its energy isn't that of binding alone."}}, "in_r²SCAN+rVV10": {"geometry": {"about": "A bond here is a distance within 0.4 Å of the sum of two covalent radii, or 0.3 Å with H.", "binding": "Its Ge is bonded to 2 Ni of the surface; 2 of its H are each bonded to 1 Ni of the surface.", "bonds_to_the_surface": {"adsorbate Ge (which had bonds to 4 H) to surface Ni": {"ang": [2.35, 2.41], "bond_index_ICOBI": [0.29, 0.27]}, "adsorbate H (which had bonds to 1 Ge) to surface Ni": {"ang": [1.55, 1.58], "bond_index_ICOBI": [0.24, 0.24]}}, "height_of_its_lowest_Ge_over_the_outermost_Ni_and_Si_ang": 2.24, "its_most_changed_bonds_free_and_adsorbed_ang": {"Ge–H": [[1.52, 1.834], [1.519, 1.799], [1.519, 1.529], [1.519, 1.528]]}, "largest_move_in_the_slab_but_for_H_ang": {"Ni": 0.36}, "shortest_distance_to_its_periodic_images_ang": 6.82}, "parts_of_the_energy_eV": {"straining_the_slab": 0.55, "straining_the_adsorbate": 1.67, "joining_the_two_in_those_shapes": -3.05}, "rVV10's_term_within_the_whole_eV": -0.25, "bader_charges_e": {"net_on_the_adsorbate's_atoms": -0.09, "at_its_closest_bonds_before_and_after": {"adsorbate Ge (which had bonds to 4 H)": [1.32, 1.08], "adsorbate H (which had bonds to 1 Ge)": [-0.33, -0.26], "surface Ni": [-0.53, -0.36]}}, "dipole_of_the_free_adsorbate_debye": 0.0, "work_function_clean_and_covered_eV": [4.81, 4.54], "d_band_centre_of_the_clean_site_from_the_fermi_level_eV": {"Ni": -1.97}, "vibrations": {"about": "Harmonic and unscaled. The slab is fixed but for atoms bonded to the adsorbate (unless 6.5 or more times as heavy as their partner), so some modes are partly the slab's. The zero-point change is with all of it fixed. The adsorbed list has only modes with over 12% of their kinetic energy on the adsorbate, so it may lack the Ge–Ni stretching against the surface, in which mostly the slab's lighter atom moves. Modes against the surface are rough, and those under 100 cm⁻¹ aren't listed.", "free_per_cm": [2177, 2176, 2176, 2163, 942, 941, 822, 820, 820], "adsorbed_per_cm": [2117, 2107, 1629, 1596, 930, 867, 851, 678, 558, 483, 422, 352, 257, 177, 127], "change_of_zero_point_energy_on_adsorption_eV": -0.01}, "other_relaxed_structures": [{"binding": "1 of its H is bonded to 1 Ni of the surface; its Ge is bonded to 1 Ni of the surface.", "closest_bonds": ["adsorbate H (which had bonds to 1 Ge) to surface Ni, 1.62 Å", "adsorbate Ge (which had bonds to 4 H) to surface Ni, 2.69 Å"], "energy_from_the_same_zero_eV": -0.59}], "structure": {"about": "In Å, from the slab's nearest atom, with z along the outward normal.", "cell_ang": [[10.179, 0.0, 0.0], [0.0, 11.095, 0.0], [0.0, 0.0, 24.0]], "adsorbate": ["Ge -1.24 -0.34 2.04", "H -1.51 0.90 2.90", "H -2.91 -0.86 1.62", "H -0.89 -1.52 2.94", "H 0.49 -0.15 1.47"], "nearest_atoms_of_the_slab": ["Ni 0.00 0.00 0.00", "Ni -2.52 -0.68 0.10", "Ni 2.49 -0.80 -0.20", "Si 1.84 1.45 -0.24", "Ni -5.08 -0.07 -0.29", "Si -3.38 1.52 -0.24", "Si -0.98 -2.27 -0.38", "Si -0.70 2.57 -0.16", "Si -3.98 -1.64 -1.57", "Si 1.00 -1.66 -1.62", "Si -1.60 0.13 -1.81", "Si -5.98 -2.24 -0.23"]}}, "as_the_other_functionals_relaxed_it": {"rev-vdW-DF2": {"lattice_longer_by_percent": 0.9, "bond_from_its_Ge_to_Ni_ang": 2.38, "clean_slab's_largest_move_from_r²SCAN+rVV10's_scaled_one_ang": 0.5}, "vdW-DF2": {"lattice_longer_by_percent": 4.0, "bond_from_its_Ge_to_Ni_ang": 2.48, "clean_slab's_largest_move_from_r²SCAN+rVV10's_scaled_one_ang": 0.5}, "RPBE": {"lattice_longer_by_percent": 1.8, "bond_from_its_Ge_to_Ni_ang": 2.4}}, "orbital_levels_from_the_vacuum_eV": {"about": "An empty level within 1.2 eV of the vacuum is left out.", "r²SCAN+rVV10": {"free_adsorbate": {"highest_filled": -8.66}}}, "notes_on_the_results": {"doubts": ["In vdW-DF2 the lower product moved an atom of the slab by 1.6 Å, against 0.4 in r²SCAN+rVV10, and opened 3 bonds in all, against 1, so that value may be for another structure.", "It counts as whole, but has 2 Ge–H bonds stretched by over 18%, and so has gone part of the way to a reaction."]}, "runs_below": "They are those on the slab with its adsorbate, and any that ran out of memory. The references' had like inputs, and are left out with their warnings. The first steps were stopped after six on purpose, which the DFT code can call a failure.", "run_times": ["relaxations with a learned potential, and not DFT (85 atoms): 18 s on one shared H100.", "search for poses with the learned potential PET-MAD-S 1.6.0 and D3 (85 atoms): 990 s on 16 vCPUs (AMD EPYC).", "r²SCAN+rVV10 first steps from several poses in the DFT code, 4 runs (85 atoms): 326 to 798 s each on 8 vCPUs (AMD EPYC, Intel Xeon).", "r²SCAN+rVV10 relaxation, 2 runs (85 atoms): 352 to 445 s each on 8 vCPUs (AMD EPYC, Intel Xeon).", "r²SCAN+rVV10 forces at displaced structures, for vibrations, in the DFT code, 2 runs (85 atoms): 3,060 to 4,819 s each on 8 vCPUs (Intel Xeon).", "r²SCAN+rVV10 single point, 5 runs (85 atoms): 253 to 962 s each on 8 vCPUs (AMD EPYC, Intel Xeon).", "rev-vdW-DF2 relaxation, 2 runs (85 atoms): 106 to 193 s each on 8 vCPUs (AMD EPYC).", "rev-vdW-DF2 single point, 2 runs (85 atoms): 65 to 73 s each on 8 vCPUs (AMD EPYC).", "vdW-DF2 relaxation, 2 runs (85 atoms): 374 to 897 s each on 8 vCPUs (Intel Xeon).", "vdW-DF2 single point, 2 runs (85 atoms): 112 to 254 s each on 8 vCPUs (Intel Xeon).", "RPBE relaxation, 2 runs (85 atoms): 88 to 104 s each on 8 vCPUs (AMD EPYC).", "RPBE single point, 2 runs (85 atoms): 110 to 150 s each on 8 vCPUs (Intel Xeon)."]}